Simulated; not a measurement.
{"formula": "TiFe6Sn6", "space_group": "P6/mmm", "property": "optical response and colour of a metal", "method": {"name": "r²SCAN", "program": "dft", "known_error": "In our tests on 21 metals, its reflectance near 633 nm missed the measured one by 4 percentage points in the median, but by 19 to 28 in copper, TiN and AuAl₂, and in an earlier test by 38 in VN."}, "notes": ["The spectrum is that of independent particles, without local fields or spin–orbit coupling. The free electrons' damping isn't calculated, but taken as 0.1 eV. The transitions between bands are smeared by 0.1 eV, and their lifetimes, which would smooth peaks and dips, are left out.", "A reflectance is a flat surface's at normal incidence, and the colour is that of its mirror reflection in daylight. They and ε are means over polarisations. The film is free-standing and has that mean ε, and the sunlight is AM1.5G. The sphere is far smaller than the wavelength, and a value for a range is a mean over photon energy. The dip is the lowest clear local minimum from 390 to 750 nm, and its place is only rough.", "These are the figures of the magnetic order that is given, and can change much with that order. The plasma energy and colour can be far off if the moments are false.", "The remaining notes are on the crystal's structure and ground state.", "r²SCAN puts the magnetic metals Cr, Fe and Co too low in energy beside many of their compounds, so one that has been made can seem unstable, most of all where that element is among its competing phases. r²SCAN puts grey tin, the reference for Sn, about 0.1 eV per atom too far below white tin, the metal (against the real difference in Mehl et al., arXiv:2010.07168). So a metal's formation energy can be about 0.1 eV too high for each Sn atom, as our fit to measured intermetallics also finds, with a wide scatter. That changes its energy above the hull only where elemental Sn is a competing phase.", "r²SCAN can give a metal moments that are too large, or that the real one lacks, and can choose the wrong order."], "caution": "Some of these results are doubtful; see the notes after them.", "structure": {"cell": {"a": 5.323, "c": 8.918}, "sites": [["Ti", "1a", 0, 0, 0], ["Fe", "6i", 0.5, 0, 0.2476], ["Sn", "2c", "1/3", "2/3", 0], ["Sn", "2d", "1/3", "2/3", 0.5], ["Sn", "2e", 0, 0, 0.3193]], "relaxed_in": "r²SCAN", "starting_structure": "a guess, made by putting other elements into a known structure and scaling its cell"}, "values": {"unscreened_plasma_energy_of_free_electrons_eV": null, "polarisation_of_plasmon_and_onset": "none, as they are those of the mean ε", "lowest_plasmon_eV": null, "interband_onset_eV": null, "reflectance_percent": {"450 nm": 50, "550 nm": 52, "633 nm": 59, "650 nm": 58}, "permittivity_at_633_nm": {"ε1": 1.9, "ε2": 31}, "dip_in_reflectance": {"wavelength_nm": 740, "reflectance_percent": 54}, "interband_ε2": {"0.5 eV": 66, "0.75 eV": 53, "1 eV": 38, "1.25 eV": 33, "1.5 eV": 29, "2 eV": 29, "3 eV": 18, "5 eV": 11}, "colour_CIELAB": {"L*": 78, "a*": 4, "b*": 4, "C*": 6}, "sunlight_absorbed_by_an_opaque_piece_percent": 44, "daylight_through_a_10_nm_film_percent": 21, "width_of_hyperbolic_range_eV": 0.0, "absorption_of_a_small_sphere_in_water_um2_per_um3": {"400 to 700 nm": 12, "700 to 1350 nm": 4.0}, "mean_interband_ε2_from_800_to_2500_nm": 42}, "ground_state": {"method": "r²SCAN", "program": "dft", "energy_above_hull_meV_per_atom": 76, "magnetic_order": "antiferromagnetic"}, "notes_on_the_results": {"notes": ["In this method it is a semimetal, whose few free carriers depend on how the Fermi level is smeared. Their plasma energy comes out about 1.2 eV (1.1 across c and 1.5 along c), which is too rough to count as a value, and the plasmon gets none either.", "Up to 8 eV, the mean ε₂ of the transitions between bands has a local peak of 66 at 0.5 eV. It is already over 1 at 0.3 eV, the lowest energy that is looked at, so no onset is given.", "At 633 nm, by axis, ε is 3.5 + 27i across c and −1.3 + 39i along c. Depending on the polarisation, it reflects 56% across c and 64% along c, a contrast of 8 points.", "The absorption of a small sphere of it in water has no strong, clear peak between 0.5 and 5 eV, but rises to 47 μm² per μm³ by 5 eV. The sphere's plasmon needs ε₁ near −3.5 and a small ε₂.", "From 1.95 eV to 3.01 eV, ε₁ is negative for one polarisation and positive for another, and that is the widest of several such stretches. But to count as hyperbolic it has to be larger in size than ε₂ in both, and no such range is 0.05 eV wide. Within that stretch it comes nearest at 2.28 eV, where ε is 4.9 + 17i across c and −6.2 + 22i along c."]}, "run_times": {"this_property": ["r²SCAN single point with independent-particle optics (13 atoms, 600 k-points, 198 bands, k·p interpolation between the k-points, spin-polarised): 99 s on 16 vCPUs (AMD EPYC)."]}}